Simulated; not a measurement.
{"material": "ZrSe₂ on WSeS", "family": "stacked monolayers of transition-metal dichalcogenides", "design": {"first": "WSeS", "second": "ZrSe2"}, "what": "The band offsets of one monolayer on another. The barrier for an electron is the second sheet's conduction edge less the first's, and for a hole the first's valence edge less the second's. Where a sheet's two faces are of different elements, the one named last faces the other sheet. A polar sheet's free structure may be given either way up. No sheet's stability was tested. Structures are Cartesian, in Å.", "method": "Each free sheet is relaxed in r²SCAN+rVV10 within its structure type, after a rough relaxation in PBEsol. Its band edges against the vacuum are HSE06's, with r²SCAN's shift by spin–orbit coupling. A slightly strained common cell, relaxed in r²SCAN+rVV10, adds the dipole that joining makes. It stands for a twisted or incommensurate stack, on which the spacing and binding depend. The sheets' mixing of states and screening of each other are left out, as are excitons, and an alloy is one ordered cell. All is in VASP, without spin polarisation.", "check_against_measurements": {"summary": "Five measured barriers for electrons, all between dichalcogenides of Mo, W or Pt, were missed by 0.07 eV on average, and the difference between two that share a sheet by 0.13 eV, against 0.29 for predicting no change. Three are differences of excitons' energies that neglect their binding, so are probably too small (Baranowski 2017, Catanzaro 2023, Zhao 2024), one is converted from a valence offset (Li 2021, with Goryca 2019's gaps), and the only one from tunnelling spectra was missed by 0.26 eV (Zhang 2025). No polar sheet, no sheet of Zr, Hf or Pd, and no gap or binding energy was checked.", "properties": {"barrier for electrons": {"bar": "missed, with only five measured junctions and four independent changes, where it asks for six of each (their error in a change was 0.13 eV, against 0.29 for predicting none)", "least_change_taken_as_resolved": "0.3 eV"}}, "failed": {"barrier for holes": "an error in a change of 1.12 eV, against a bar of 0.35 and 1.07 for predicting no change, mostly through three doubtful measurements among nine"}}, "caution": "Some of these results are doubtful; see the notes after them.", "first": {"name": "WSeS", "formula": "WSeS", "structure_type": "trigonal prisms, like MoS₂", "edges_against_the_facing_vacuum_eV": {"r2SCAN": {"valence": -5.966, "conduction": -4.127}, "HSE06": {"valence": -6.168, "conduction": -3.981}, "HSE06_with_spin_orbit_shift": {"valence": -5.938, "conduction": -4.034}}, "edges_in_this_cell's_zone": ["K", "K"], "gap_eV": 1.904, "least_direct_gap_eV": 1.904, "vacuum_rise_from_far_to_facing_side_eV": 0.709, "before_relaxing": {"symbols": ["S", "W", "Se"], "cell": [[3.1702, 0.0, 0.0], [-1.5851, 2.745474, 0.0], [0.0, 0.0, 17.387262]], "positions": [[0.0, 1.830316, 7.0], [0.0, 0.0, 8.583144], [0.0, 1.830316, 10.387262]]}, "relaxed": {"symbols": ["S", "W", "Se"], "cell": [[3.237731, 0.0, 0.0], [-1.618866, 2.803957, 0.0], [0.0, 0.0, 17.230382]], "positions": [[-0.0, 1.869305, 7.0], [-0.0, 0.0, 8.529773], [-0.0, 1.869305, 10.230382]]}}, "second": {"name": "ZrSe2", "formula": "ZrSe2", "structure_type": "octahedra, like CdI₂", "edges_against_the_facing_vacuum_eV": {"r2SCAN": {"valence": -5.984, "conduction": -5.126}, "HSE06": {"valence": -6.212, "conduction": -4.981}, "HSE06_with_spin_orbit_shift": {"valence": -6.053, "conduction": -4.978}}, "edges_in_this_cell's_zone": ["Γ", "M"], "gap_eV": 1.075, "least_direct_gap_eV": 1.757, "vacuum_rise_from_far_to_facing_side_eV": -0.0, "before_relaxing": {"symbols": ["Se", "Zr", "Se"], "cell": [[3.8896, 0.0, 0.0], [-1.9448, 3.368492, 0.0], [0.0, 0.0, 17.069465]], "positions": [[0.0, 2.245662, 7.0], [0.0, 0.0, 8.534733], [1.9448, 1.122831, 10.069465]]}, "relaxed": {"symbols": ["Se", "Zr", "Se"], "cell": [[3.796468, 0.0, 0.0], [-1.898234, 3.287837, 0.0], [0.0, 0.0, 17.132523]], "positions": [[-0.0, 2.191892, 7.0], [-0.0, 0.0, 8.566262], [1.898234, 1.095946, 10.132523]]}}, "alignment": "type II, with electrons in ZrSe₂ and holes in WSeS, 1.01 eV apart", "barriers_from_first_into_second_eV": {"electron": -0.897, "hole": 0.068}, "stack": {"principal_strains": [[0.0078, 0.0078], [-0.0076, -0.0076]], "spacing_A": 3.425, "rigid_binding_meV_per_A2": 15.6, "rise_of_second_sheet_by_the_dipole_eV": 0.047, "before_relaxing": {"symbols": ["S", "W", "Se", "S", "W", "Se", "S", "W", "Se", "S", "W", "Se", "Se", "Zr", "Se", "Se", "Zr", "Se", "Se", "Zr", "Se"], "cell": [[6.525761, 0.0, 0.0], [-3.262882, 5.651474, 0.0], [0.0, 0.0, 23.701905]], "positions": [[-0.0, 1.883825, 10.230382], [0.0, 0.0, 8.700609], [-0.0, 1.883825, 7.0], [-1.631441, 4.709562, 10.230382], [-1.631441, 2.825737, 8.700609], [-1.631441, 4.709562, 7.0], [3.26288, 1.883825, 10.230382], [3.26288, 0.0, 8.700609], [3.26288, 1.883825, 7.0], [1.63144, 4.709562, 10.230382], [1.63144, 2.825737, 8.700609], [1.63144, 4.709562, 7.0], [2.485253, 0.169999, 16.701905], [3.57288, 2.053825, 15.135643], [1.397626, 2.053824, 13.569382], [-0.777628, 2.053824, 16.701905], [0.309999, 3.937649, 15.135643], [-1.865255, 3.937649, 13.569382], [2.485253, 3.937649, 16.701905], [0.31, 0.17, 15.135643], [4.660507, 0.17, 13.569382]]}, "relaxed": {"symbols": ["S", "W", "Se", "S", "W", "Se", "S", "W", "Se", "S", "W", "Se", "Se", "Zr", "Se", "Se", "Zr", "Se", "Se", "Zr", "Se"], "cell": [[6.525761, 0.0, 0.0], [-3.262882, 5.651474, 0.0], [0.0, 0.0, 23.794211]], "positions": [[-0.003008, 1.884049, 10.214403], [-0.000764, 0.000298, 8.692508], [-0.000535, 1.883809, 7.000736], [-1.630329, 4.71293, 10.208665], [-1.632142, 2.826337, 8.692735], [-1.631575, 4.709965, 7.0], [3.263428, 1.884179, 10.216057], [3.263983, 0.000618, 8.692432], [3.262774, 1.883862, 7.000805], [1.632062, 4.705726, 10.211929], [1.631048, 2.824264, 8.692931], [1.631366, 4.709179, 7.000433], [2.484881, 0.169781, 16.793487], [3.573105, 2.053943, 15.215418], [1.399678, 2.054659, 13.634777], [-0.776897, 2.0534, 16.794211], [0.310011, 3.937313, 15.213351], [-1.865118, 3.934187, 13.640435], [2.484343, 3.93768, 16.793737], [0.309992, 0.170213, 15.212285], [4.660969, 0.173049, 13.636802]]}}, "notes_on_the_results": {"warnings": ["One barrier is too near zero for this method to settle the type of alignment."]}, "run_times": ["r²SCAN+rVV10 relaxation of a free sheet in VASP, on 10×10 k-points (3 atoms): 328 s on 16 vCPUs (Intel Xeon).", "r²SCAN and HSE06 bands of a free sheet in VASP, on 18×18 k-points (3 atoms): 591 s on 16 vCPUs (AMD EPYC).", "r²SCAN bands of a free sheet with spin–orbit coupling in VASP, on 36×36 k-points (3 atoms): 524 s on 16 vCPUs (AMD EPYC).", "r²SCAN+rVV10 relaxation of a free sheet in VASP, on 8×8 k-points (3 atoms): 303 s on 16 vCPUs (Intel Xeon).", "r²SCAN and HSE06 bands of a free sheet in VASP, on 12×12 k-points (3 atoms): 206 s on 16 vCPUs (AMD EPYC).", "r²SCAN bands of a free sheet with spin–orbit coupling in VASP, on 24×24 k-points (3 atoms): 168 s on 16 vCPUs (AMD EPYC).", "r²SCAN+rVV10 search for the stack's spacing in VASP, on 4×4 k-points (21 atoms): 1,200 s on 16 vCPUs (AMD EPYC).", "r²SCAN+rVV10 relaxation of the stack in VASP, on 4×4 k-points (21 atoms): 561 s on 16 vCPUs (AMD EPYC).", "r²SCAN+rVV10 energy and dipole of the stack in VASP, on 4×4 k-points (21 atoms): 654 s on 16 vCPUs (AMD EPYC).", "r²SCAN+rVV10 energy and dipole of the stack's lower sheet in VASP, on 4×4 k-points (12 atoms): 209 s on 16 vCPUs (Intel Xeon).", "r²SCAN+rVV10 energy and dipole of the stack's upper sheet in VASP, on 4×4 k-points (9 atoms): 174 s on 16 vCPUs (AMD EPYC)."]}